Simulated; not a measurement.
{"formula": "Pd5BiSb", "space_group": "P4/mmm", "property": "relaxed structure and formation energy", "method": {"name": "r²SCAN", "program": "dft", "known_error": "On compounds other than oxides and halides in our tests, it missed measured formation enthalpies by 0.06 eV per atom and volumes by 1.6% on average. Its competing phases and elements may have used any of our builds. Put on one zero, their energies agreed within 0.13 meV per atom in nine of ten, but about one magnetic run in fifty ended in another state."}, "notes": ["A learned potential took the relaxation's first steps, and DFT finished it. No distortion of lower symmetry was looked for, except any that an order of spins or orbitals brings, so the crystal may be unstable against one.", "The values with spin–orbit coupling rest on a further run, with no atom moved. All the others leave it out. In our tests on four compounds of Pb, formation energies lay 0.12 eV per atom below measured enthalpies on average without the coupling, and 0.03 below with it.", "The hull is built from a list of measured and predicted phases of these elements, in the same method. Most of those were relaxed by a learned potential and then loosely by DFT, which in a few left the potential's cell as it was.", "In our tests the cohesive energies of 22 transition metals missed by 0.4 eV per atom on average, and a compound carries its elements' errors in proportion.", "Without spin–orbit coupling, which lowers free atoms of Tl, Pb, Bi and Po, the cohesive energy is too high.", "The states at the Fermi level are averaged over about 0.1 eV.", "A label such as Pd1 counts that element's sites, in the structure's order.", "The formation energy is relative to fcc Pd (ferromagnetic in r²SCAN, unlike the real metal; the moments lower that metal by about 10 meV per Pd atom), rhombohedral Bi and rhombohedral Sb.", "Our list of phases has no other structure of this formula, so none was compared."], "caution": "Some of these results are doubtful; see the notes after them.", "values": {"formation_energy_eV_per_atom": -0.314, "energy_above_hull_meV_per_atom": 46, "cohesive_energy_eV_per_atom": 3.93, "band_gap_eV": 0.0, "states_at_fermi_level_per_eV_per_atom": 0.69, "unenhanced_sommerfeld_coefficient_mJ_per_K2_per_mol_of_atoms": 1.64, "density_g_per_cm3": 11.3, "volume_Å3_per_atom": 18.12, "magnetic_order": "none", "formation_energy_with_spin_orbit_eV_per_atom": -0.279, "band_gap_with_spin_orbit_eV": 0.0, "states_at_fermi_level_with_spin_orbit_per_eV_per_atom": 0.68, "dimensions_of_bonding": 3, "is_polar": false, "nearest_neighbours_Å": {"Pd–Sb": 2.64, "Pd–Bi": 2.92, "Pd–Pd": 2.92}, "neighbours": {"Pd1": "8 Pd at 2.92 Å and 4 Bi at 2.94 Å [cuboctahedron]", "Pd2": "2 Sb at 2.64 Å (104° apart), 7 Pd (2 at 2.92, 4 at 2.94 and 1 at 3.24 Å) and 2 Bi at 2.92 Å", "Bi": "12 Pd (8 at 2.92 and 4 at 2.94 Å) [cuboctahedron]", "Sb": "8 Pd at 2.64 Å [cube]"}, "lowest_mixture_of_other_formulas": [{"formula": "Pd20Sb7", "space_group": "R-3", "share_of_atoms": 0.551, "formation_energy_eV_per_atom": -0.439, "structure_is_from": "the Materials Project"}, {"formula": "Pd5Bi2", "space_group": "C2/m", "share_of_atoms": 0.381, "formation_energy_eV_per_atom": -0.256, "structure_is_from": "the Materials Project"}, {"formula": "PdBi", "space_group": "P6_3/mmc", "share_of_atoms": 0.068, "formation_energy_eV_per_atom": -0.298, "structure_is_from": "the Materials Project"}], "energy_above_that_mixture_meV_per_atom": 46}, "structure": {"cell": {"a": 4.16, "c": 7.331}, "sites": [["Pd", "1a", 0, 0, 0], ["Pd", "4i", 0, 0.5, 0.2789], ["Bi", "1c", 0.5, 0.5, 0], ["Sb", "1b", 0, 0, 0.5]], "relaxed_in": "r²SCAN", "before_relaxation": {"source": "a calculated one from the Alexandria database", "space_group": "P4/mmm", "cell": {"a": 4.131, "c": 7.631}, "sites": [["Pd", "1a", 0, 0, 0], ["Pd", "4i", 0, 0.5, 0.2792], ["Bi", "1c", 0.5, 0.5, 0], ["Sb", "1b", 0, 0, 0.5]]}}, "notes_on_the_results": {"notes": ["In a separate calculation of its elastic constants at 0 K, a strain lowered the structure's energy, so it came out mechanically unstable. These values are for it undistorted.", "No lower state came from starting with parallel spins."]}, "run_times": {"relaxation_and_ground_state": ["The learned potential PET-MAD, first guess at the structure, which DFT may not use (7 atoms): 14 s on 4 vCPUs (Intel Xeon).", "r²SCAN single point, 5 runs (7 atoms): from 8 s (294 k-points, light settings) to 14 s (294 k-points, spin-polarised, light settings) on 4 vCPUs (AMD EPYC), summing to 56 s.", "r²SCAN relaxation (7 atoms, 294 k-points, 7 steps): 16 s on 4 vCPUs (AMD EPYC).", "r²SCAN single point with band energies (7 atoms, 384 k-points, bands at 160 k-points): 15 s on 4 vCPUs (AMD EPYC).", "r²SCAN single point with density of states (7 atoms, 144 k-points, 1,152-point k-mesh for the density of states): 17 s on 4 vCPUs (AMD EPYC).", "r²SCAN+SOC single point with density of states (7 atoms, 144 k-points, 1,152-point k-mesh for the density of states): 19 s on 16 vCPUs (AMD EPYC).", "Together these used 13 vCPU-minutes."]}}